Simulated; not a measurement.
{"title": "First ligand exchange, on β-Si₃N₄(0001) with 6.0 NH₂ and 6.0 NH per nm²: TaCl₅ binds at N–H and loses Cl as HCl", "sort": "first ligand exchange", "process": "Steps of this sort occur in a precursor's half-cycle of atomic layer deposition. These molecules and this surface are one of many combinations that were calculated for comparison, and need not be a working process.", "equation": "N–H* + TaCl₅ → N–TaCl₄* + HCl", "notation": "A star marks what is bound to the surface.", "surface": "β-Si₃N₄(0001) with 6.0 NH₂ and 6.0 NH per nm²", "molecules": ["TaCl₅, tantalum pentachloride", "HCl, hydrogen chloride"], "series": [{"series": "on several surfaces: TaCl₅ binds at X–H and loses Cl as HCl", "what_changes": "the surface", "here": "β-Si₃N₄(0001) with 6.0 NH₂ and 6.0 NH per nm²"}, {"series": "on β-Si₃N₄(0001) with 6.0 NH₂ and 6.0 NH per nm²: MCl₅ binds at N–H and loses Cl as HCl", "what_changes": "the central atom M", "here": "Ta"}, {"series": "on β-Si₃N₄(0001) with 6.0 NH₂ and 6.0 NH per nm²: TaL₅ binds at N–H and loses L as HL", "what_changes": "the ligand L", "here": "Cl"}], "method": {"slab": "The slab was cut from the bulk crystal, with five atomic planes. Its lowest layers are held at the bulk's places, and their cut bonds are capped with H. Its top was annealed with the learned potential PET-MAD-S 1.6, and r²SCAN+rVV10 then chose among several forms. The cell has r²SCAN+rVV10's own lattice constants. The crystal's own narrow channels run straight through the slab, to its held back. For this record DFT relaxed all but the 60 held atoms of the slab's 159 (Si₄₅N₆₉H₄₅), in a periodic cell of 13.16 by 13.16 Å at 120° (1.50 nm²) that is 25 Å high.", "dft": "Plane-wave PAW DFT in our DFT code, with a cutoff of 510 eV (around which the plane waves fade out), the Γ point alone, Gaussian smearing of 0.01 eV and a dipole correction. Each gas is one molecule in a box, at the same cutoff. Structures were converged on r²SCAN+rVV10's own forces, to 0.03 eV/Å unless a doubt says otherwise, by our optimiser, in which a learned potential only chooses the next point. Each energy is then a single point with a search for lower electronic states, magnetic ones included. The values in HSE06-D3(BJ), rev-vdW-DF2, RPBE and ωB97M-V are such single points on r²SCAN+rVV10's structures, and not those methods' own minima or saddles. RPBE has no dispersion term, so can put a state that dispersion binds, as it does a large adsorbed molecule, far too high.", "search": "Paths were searched with the potential PET-MAD (PET-MAD-S 1.6, learned from r²SCAN without spin), with D3(BJ) added. From 26 choices of reacting atoms it relaxed 393 poses with the bonds half made, tried to climb from 54 of them to saddles, and drove the bonds from 30 other starts, and found 22 paths, repeats included. The choices were of these sorts: at an NH₂ bonded to one Si, with that group's own hydrogen; at an NH₂ bonded to one Si, with the proton brought to an NH bonded to two Si; at an NH₂ bonded to one Si, with the proton brought to an NH₂ bonded to one Si; at an NH bonded to two Si, with that group's own hydrogen; at an NH bonded to two Si, with the proton brought to an NH₂ bonded to one Si; at an NH bonded to two Si, with the proton brought to an NH bonded to two Si; at an NH bonded to two Si, with that group's own hydrogen, from a start that also touches an NH₂ bonded to one Si; at an NH₂ bonded to one Si, with that group's own hydrogen, from a start that also touches an NH bonded to two Si; and 1 more. A second learned potential made 176 further searches for saddles and relaxed 200 poses of the adsorbed gas. 6 of the lowest paths were then tried in DFT. A path, or another reaction altogether, may exist.", "zero_point_terms": "They are harmonic, from the vibrations of 10 atoms at and around the reacting bonds, with all the others held. Each is for r²SCAN+rVV10's own states, and needn't suit a method whose value is between others. ", "warnings": "The optimiser's points go through the program's interface for dynamics, which can warn of a trajectory's energy whenever the search jumps to an unrelated structure. A real change of electronic state at a given structure shows against its single point, and is then listed as a doubt."}, "known_errors": ["This sort of step missed our check against measurements. Against 4 measured apparent activation energies, of silanes with silica's OH and of water with Al–CH₃, with zero-point terms added, r²SCAN+rVV10 was off by 0.27 eV on average (31% of their mean size), and too low in 2. On the same structures the error was 0.26 eV (30%) in HSE06-D3(BJ), 0.28 eV (33%) in rev-vdW-DF2, 0.48 eV (56%) in RPBE. Of 5 differences over 0.3 eV between those cases, r²SCAN+rVV10 had the right sign in 3, and was off by 0.45 eV (55%) on average. One reference was measured in supercritical CO₂, and one is our slope through two measured rates. No barrier of a metal precursor, or on a nitride, was checked. As a rough test of energies, one molecule's ligand exchanges in r²SCAN+rVV10 released this share of a whole cycle's measured heat, which includes the film's condensation: 72% for Al₂O₃.", "In 97 random steps of this kind, searched with one potential, a second search with twice the tries found a path more than 0.1 eV lower, or one with no barrier, in 16, where barriers averaged 0.9 eV. Three slower ones hadn't ended, and neither search can find a mechanism that wasn't among its routes.", "On our structures, mostly of non-metals, VASP's single points repeated 133 of r²SCAN+rVV10's barriers to 0.008 eV on average (1% of their mean size), and 159 reaction energies to 0.012 eV (1%). A finer k-mesh moved such values by under 0.01 eV on average (under 1%), and by 0.17 eV at most.", "Energies are electronic ones, extrapolated to no smearing, with no zero-point, thermal or entropy terms and no spin–orbit coupling. They hold for this slab and coverage, and the slab's size wasn't varied for this case."], "doubts": ["Some of these results are doubtful; see the notes after them."], "reacting_bonds": {"where_the_product's_search_began": "at an NH₂ bonded to one Si, with that group's own hydrogen", "bonds_to_form": ["Ta160–N134"], "bonds_to_break": ["N134–H137", "Ta160–Cl162"], "pairs_that_the_search_drew_together": ["H137–Cl162"]}, "outcome": "No path for this step was found, so the barrier is unknown. One search ended thus: “The search hadn't ended after 540 DFT calculations.” The product is the lowest that a separate search with the potential found, relaxed by DFT.", "values": [{"quantity": "barrier", "definition": "No path was found.", "eV": null}, {"quantity": "adsorption energy", "definition": "The energy of the adsorbed complex less that of the reactants apart. It's negative where the gas binds, before it reacts. Only places near the reacting sites were searched.", "eV": {"r²SCAN+rVV10": -1.56, "HSE06-D3(BJ)": -1.77, "rev-vdW-DF2": -1.34, "RPBE": -0.06, "ωB97M-V": -1.63}, "agreement": "The slab's 4 methods with dispersion agree on the sign, and span 0.43 eV, or 28% of r²SCAN+rVV10's value. RPBE, without dispersion, has the same sign as r²SCAN+rVV10.", "zero_point_term_to_add_eV": {"r²SCAN+rVV10": 0.05}}, {"quantity": "reaction energy", "definition": "The energy of the products apart less that of the reactants apart. It's negative where the step releases energy.", "eV": {"r²SCAN+rVV10": -0.95, "HSE06-D3(BJ)": -1.3, "rev-vdW-DF2": -0.84, "RPBE": 0.01, "ωB97M-V": -1.13}, "agreement": "The slab's 4 methods with dispersion agree on the sign, and span 0.46 eV, or 48% of r²SCAN+rVV10's value.", "zero_point_term_to_add_eV": {"r²SCAN+rVV10": -0.12}}], "states": {"about": "All of these are r²SCAN+rVV10's, unless a key names another method. An atom's number is its place in the cell, and a bonded neighbour is any atom within about 1.3 times the sum of the covalent radii, which at a saddle can be a mere contact. Energies count from the surface before the step, with any arriving gas far away. Stiff vibrations are the harmonic ones above 1300 cm⁻¹, of the atoms around the reacting bonds alone. A slab's gap and edges are those of the whole thin slab at its k-points, surface states and underside included, so they aren't the material's own. Where a molecule has no bound empty level, its LUMO is a state of its box. The dipole is the whole cell's, and is positive where its positive end is on top.", "in_order": [{"state": "the surface before the step", "is": "a minimum", "lengths_Å": {"N134–H137": 1.01}, "stiff_vibrations_per_cm": [1536, 3525, 3624], "bonded_neighbours_Å": {"N134": "H140 1.01, H137 1.01, Si86 1.73", "H137": "N134 1.01"}, "bader_charges_e": {"N134": -1.57, "H137": 0.36}, "gap_eV": {"r²SCAN+rVV10": 3.73, "HSE06-D3(BJ)": 4.21}, "band_edges_from_the_vacuum_eV": {"r²SCAN+rVV10": {"highest_filled": -4.25, "lowest_empty": -0.52}, "HSE06-D3(BJ)": {"highest_filled": -4.84, "lowest_empty": -0.63}}, "dipole_e_Å": 0.76}, {"state": "the arriving gas", "is": "a molecule of TaCl₅", "lengths_Å": {"Ta160–Cl162": 2.27}, "bonded_neighbours_Å": {"Ta160": "Cl161 2.27, Cl163 2.27, Cl162 2.27, Cl165 2.32, Cl164 2.32", "Cl162": "Ta160 2.27"}, "bader_charges_e": {"Ta160": 2.56, "Cl162": -0.5}, "homo_lumo_gap_eV": {"r²SCAN+rVV10": 3.79, "HSE06-D3(BJ)": 4.69}}, {"state": "the adsorbed complex", "is": "a minimum off the path, the lowest that was found with the gas whole, which may lie at another site", "energy_eV": -1.56, "lengths_Å": {"Ta160–Cl162": 2.29, "Ta160–N134": 2.31, "Ta160–H140": 2.67}, "stiff_vibrations_per_cm": [1567, 3226, 3383], "bonded_neighbours_Å": {"N134": "H140 1.03, H137 1.03, Si86 1.82, Ta160 2.31", "H140": "N134 1.03", "Ta160": "Cl162 2.29, Cl161 2.32, Cl163 2.34, Cl164 2.34, Cl165 2.35, N134 2.31", "Cl162": "Ta160 2.29"}, "bader_charges_e": {"N134": -1.57, "H140": 0.4, "Ta160": 2.65, "Cl162": -0.52, "sum over the atoms from the gas": -0.17}, "gap_eV": {"r²SCAN+rVV10": 1.27, "HSE06-D3(BJ)": 2.14}, "dipole_e_Å": -0.19}, {"state": "the surface after the step", "is": "a minimum", "lengths_Å": {"Ta160–N134": 1.79}, "stiff_vibrations_per_cm": [2948], "bonded_neighbours_Å": {"N134": "Si86 1.72, Ta160 1.79", "Ta160": "N134 1.79, Cl164 2.35, Cl165 2.36, Cl161 2.37, Cl163 2.39"}, "bader_charges_e": {"N134": -1.69, "Ta160": 2.54}, "gap_eV": {"r²SCAN+rVV10": 2.51, "HSE06-D3(BJ)": 3.47}, "band_edges_from_the_vacuum_eV": {"r²SCAN+rVV10": {"highest_filled": -5.94, "lowest_empty": -3.43}, "HSE06-D3(BJ)": {"highest_filled": -6.55, "lowest_empty": -3.08}}, "dipole_e_Å": -0.65, "other_bonds_since_the_reactants": "N104–H140 formed, and N134–H140 parted"}, {"state": "the leaving gas", "is": "a molecule of HCl", "lengths_Å": {"H137–Cl162": 1.28}, "stiff_vibrations_per_cm": [2972], "bonded_neighbours_Å": {"H137": "Cl162 1.28", "Cl162": "H137 1.28"}, "bader_charges_e": {"H137": 0.29, "Cl162": -0.29}, "homo_lumo_gap_eV": {"r²SCAN+rVV10": 7.77, "HSE06-D3(BJ)": 8.29}}]}, "structures": {"about": "Positions in Å of the reacting groups and the atoms that hold them, with the vacuum along +z. The slab is periodic in its plane, so two bonded atoms may be printed a cell apart. The minima and saddles are r²SCAN+rVV10's.", "the surface before the step": "Si86 1.54 9.81 13.02; N134 2.10 8.97 14.43; H137 2.03 9.51 15.28; H140 1.78 8.02 14.56", "the surface after the step": "Si86 1.53 9.83 13.03; N134 1.95 8.94 14.45; H140 1.80 7.29 13.64; Ta160 2.09 8.86 16.23; Cl161 2.02 11.14 16.88; Cl163 2.30 6.53 16.68; Cl164 -0.12 8.69 17.02; Cl165 4.41 8.99 16.66"}, "notes_on_the_results": {"doubts": ["By the surface after the step, N134–H140 parted too. The equation doesn't show that, and the energies include it."]}, "run_times": ["search for the step's paths with the learned potential PET-MAD and D3(BJ), 2 runs (165 atoms): 16,457 to 17,178 s each on 16 vCPUs (AMD EPYC, Intel Xeon).", "first guesses at the step's saddles with the learned potential PET-MAD and D3(BJ), 2 runs (165 atoms): 615 to 673 s each on 16 vCPUs (Intel Xeon).", "searches for saddles and their ends with a learned potential, and not DFT, 6 runs (165 atoms): 21 to 467 s each on one shared H100.", "turning groups about their bonds, with no energies, 2 runs: 3 to 5 s each on 4 vCPUs (AMD EPYC).", "relaxations with a learned potential, and not DFT, 3 runs (163 to 165 atoms): 37 to 48 s each on one shared H100.", "checks of the proposed structures with the learned potential PET-MAD and D3(BJ), 3 runs (165 atoms): 39 to 484 s each on 8 vCPUs (AMD EPYC).", "r²SCAN+rVV10 relaxation in our DFT code, with the learned potential PET-MAD choosing the steps, 13 runs (159 to 165 atoms): 33 to 109 s each on 16 vCPUs (AMD EPYC, AMD EPYC 9755, Intel Xeon).", "r²SCAN+rVV10 single point in our DFT code, with a search for lower electronic states, 13 runs (159 to 165 atoms): 46 to 200 s each on 16 vCPUs (AMD EPYC, AMD EPYC 9755, Intel Xeon, Intel Xeon 6975P-C).", "r²SCAN+rVV10 relaxation of a molecule in our DFT code, with the learned potential PET-MAD choosing the steps, 2 runs (2 to 6 atoms): 18 to 42 s each on 8 vCPUs (AMD EPYC, Intel Xeon).", "r²SCAN+rVV10 single point of a molecule in our DFT code, with a search for lower electronic states, 2 runs (2 to 6 atoms): 31 to 42 s each on 8 vCPUs (AMD EPYC, Intel Xeon).", "r²SCAN+rVV10 search for saddles and their ends in our DFT code, with the learned potential PET-MAD choosing the steps, 2 runs (165 atoms): 13,960 to 14,203 s each on 16 vCPUs (Intel Xeon).", "search for the lowest product with the learned potential PET-MAD and D3(BJ) (165 atoms): 661 s on 16 vCPUs (Intel Xeon).", "rev-vdW-DF2 single point of a molecule in our DFT code, with a search for lower electronic states, 2 runs (2 to 6 atoms): 33 to 35 s each on 8 vCPUs (AMD EPYC 9755, Intel Xeon).", "RPBE single point of a molecule in our DFT code, with a search for lower electronic states, 2 runs (2 to 6 atoms): 20 to 21 s each on 8 vCPUs (AMD EPYC 9755, Intel Xeon).", "HSE06-D3(BJ) single point of a molecule in our DFT code, with a search for lower electronic states, 2 runs (2 to 6 atoms): 14 to 77 s each on 8 vCPUs (AMD EPYC, Intel Xeon).", "ωB97M-V single point of a molecule in our DFT code, with a search for lower electronic states, 2 runs (2 to 6 atoms): 30 to 143 s each on 8 vCPUs (AMD EPYC, Intel Xeon).", "rev-vdW-DF2 single point in our DFT code, with a search for lower electronic states, 4 runs (159 to 165 atoms): 39 to 107 s each on 16 vCPUs (AMD EPYC, Intel Xeon).", "RPBE single point in our DFT code, with a search for lower electronic states, 4 runs (159 to 165 atoms): 28 to 84 s each on 16 vCPUs (AMD EPYC, AMD EPYC 9755, Intel Xeon).", "HSE06-D3(BJ) single point in our DFT code, with a search for lower electronic states (159 atoms): 13 s on one H200.", "ωB97M-V single point in our DFT code, with a search for lower electronic states (159 atoms): 23 s on one H200.", "HSE06-D3(BJ) single point in our DFT code, with a search for lower electronic states, 3 runs (163 to 165 atoms): 13 to 17 s each on one H100.", "ωB97M-V single point in our DFT code, with a search for lower electronic states, 3 runs (163 to 165 atoms): 30 to 35 s each on one H100.", "r²SCAN+rVV10 force constants by finite differences in our DFT code, 4 runs (159 to 165 atoms): 188 to 1,362 s each on 16 vCPUs (AMD EPYC, Intel Xeon, Intel Xeon 6975P-C).", "r²SCAN+rVV10 force constants by finite differences in our DFT code, 2 runs (2 to 6 atoms): 26 to 255 s each on 8 vCPUs (AMD EPYC, AMD EPYC 9755)."]}